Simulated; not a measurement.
{"molecule": "CoH(CO)2", "what": "The cross section and rate for the ionisation of dicarbonylhydridocobalt by electrons, with its polarisability, in the gas", "formula": "C2HCoO2", "ligands": {"CO": "carbonyl"}, "about": "Each species is calculated as one molecule in vacuum, in its lowest form found. Molecules are chosen to fill series, and some have never been made.", "series": ["The ions of MH(CO)2, in the gas", "The ions of Co(CO)2X, in the gas", "The ions of CoH(CO)ₙ, in the gas"], "method": {"structure": "The lowest form found of the neutral, a triplet, from starts that the learned potential OrbMol-v2 proposed. It was relaxed in ωB97X-D3(BJ), in PySCF.", "cross_section": "The binary-encounter-Bethe (BEB) model of Kim and Rudd (Phys. Rev. A 50, 3954), a formula with no fitted constant, on the binding and kinetic energies of Hartree–Fock orbitals from PySCF 2.15.1. Those are in def2-TZVP. The level with the largest share (79%) of the orbital that ωB97X-D3(BJ)'s ion lacks is moved to ωB97M-V's vertical ionisation energy, as is any that lies above that, and the others keep Hartree–Fock's energies, which are often too deep. The rates depend strongly on those levels, so they're rougher than the peak. It's the total over all the ions that a collision gives, but leaves out excitation followed by autoionisation. Orbitals of like energies are listed together. Atoms beyond Ne have that basis uncontracted, and SBKJC core potentials, after Huo and Kim (Chem. Phys. Lett. 319, 576). Ionisation from those cores is left out.", "on_G₀W₀'s_levels": "The same sum, on ωB97X-D3(BJ)'s orbitals in that basis, with their binding energies from PySCF's G₀W₀ (density-fitted, by analytic continuation), and with no level moved. Each estimates a band of the photoelectron spectrum, without spin–orbit coupling, though beyond about 20 eV a real band often breaks up into satellites. Levels that DFT puts deeper than 40 eV only keep DFT's energies, and are marked so. A level's make-up is Löwdin's, in the free atoms' orbitals. Each spin has levels of its own, which only roughly stand for the ion's multiplets.", "dipole_and_polarisability": "ωB97M-V without its VV10 term, in PySCF, with all electrons in x2c-TZVPPall and diffuse functions. The polarisability is the electronic part alone, from the dipole in small static fields."}, "checks_against_measurements": ["On 1 measured peak cross section of a transition metal's compound, BEB on Hartree–Fock's levels is off by 0.30 Å² (2.0%), but that is too few to judge. BEB on G₀W₀'s levels is off by 9.7%.", "The rates, and the cross sections away from the peak, aren't checked.", "On 23 measured first photoelectron bands of transition metals' compounds (mostly closed shells), G₀W₀ is off by a mean of 0.25 eV (2.6%) and at most 0.7 eV, which passes the limit of 5% that was set beforehand. Their deeper levels aren't checked.", "On 16 measured polarisabilities (of hydrides, halides, three metallocenes and OsO4), ωB97M-V is off by a mean of 0.31 Å³ (3.6%), which passes the limit of 6% that was set beforehand, as do its trends. It had no case like this one, so this counts as unchecked."], "doubts": ["Some of these results are doubtful; see the notes after them."], "vertical_ionisation_energy_eV": {"ωB97M-V": 8.44, "PBE0-D3(BJ)": 8.6, "r²SCAN-D4": 8.76, "B2GP-PLYP-D3(BJ)": 8.64, "CCSD(T)": 8.57}, "Hartree–Fock_orbitals_[binding_eV,kinetic_eV,electrons]": [[7.3, 59.3, 1, "moved to the ionisation energy"], [9.9, 26.7, 1, "moved to the ionisation energy"], [11.1, 23.5, 1], [14.0, 197.8, 2], [14.5, 99.6, 1], [16.2, 64.5, 1], [16.4, 106.4, 1], [17.0, 188.0, 1], [17.1, 134.4, 1], [17.3, 54.3, 2], [17.5, 160.2, 1], [17.8, 82.5, 1], [18.3, 55.6, 2], [18.3, 81.2, 1], [18.7, 54.2, 1], [19.0, 47.5, 1], [19.0, 174.2, 1], [19.6, 132.3, 1], [20.6, 135.3, 1], [21.7, 87.9, 1], [22.1, 67.2, 1], [22.9, 71.6, 2], [40.8, 78.0, 2], [42.1, 78.3, 2], [76.6, 113.5, 2], [78.1, 114.2, 1], [85.2, 115.4, 1], [86.9, 116.6, 2], [121.0, 60.1, 1], [128.9, 61.0, 1], [309.5, 436.1, 4], [562.4, 794.4, 4]], "BEB_cross_section_Å²": {"10 eV": 0.278, "12 eV": 0.679, "15 eV": 1.31, "20 eV": 2.49, "30 eV": 4.96, "50 eV": 7.34, "70 eV": 8.17, "100 eV": 8.41, "200 eV": 7.41, "500 eV": 4.83, "1000 eV": 3.08}, "its_peak": {"eV": 96, "Å²": 8.41}, "BEB_rate_coefficient_for_Maxwellian_electrons_m³_per_s": {"kT = 2 eV": {"value": 3.3e-16, "with_the_methods'_highest_and_lowest_ionisation_energies": [2.7e-16, 3.3e-16]}, "kT = 3 eV": {"value": 2e-15, "with_the_methods'_highest_and_lowest_ionisation_energies": [1.8e-15, 2e-15]}, "kT = 5 eV": {"value": 1.1e-14, "with_the_methods'_highest_and_lowest_ionisation_energies": [9.9e-15, 1.1e-14]}, "kT = 10 eV": {"value": 5.2e-14, "with_the_methods'_highest_and_lowest_ionisation_energies": [5e-14, 5.2e-14]}}, "on_G₀W₀'s_levels": {"G₀W₀_levels_[binding_eV,kinetic_eV,electrons,make-up]": [[8.5, 57.8, 1, "44% H 1s"], [8.6, 87.5, 1, "36% Co 3d, 32% H 1s"], [8.8, 189.2, 2, "92% Co 3d"], [9.8, 102.4, 1, "51% Co 3d, 39% H 1s"], [10.1, 160.6, 1, "63% Co 3d"], [10.3, 202.6, 2, "95% Co 3d"], [10.7, 168.5, 1, "78% Co 3d"], [11.1, 186.6, 1, "85% Co 3d"], [15.4, 56.6, 1, "40% C 2s, 28% C 2p"], [15.7, 85.1, 1, "28% Co 3d, 26% C 2s"], [16.7, 55.0, 9, "58% O 2p, 29% C 2p"], [16.9, 55.1, 1, "67% O 2p, 29% C 2p"], [19.8, 69.4, 4, "51% O 2p, 21% C 2s"], [35.8, 79.4, 4, "57% O 2s"], [67.3, 113.8, 3, "99% Co 3p", "DFT's"], [70.3, 115.0, 3, "99% Co 3p", "DFT's"], [105.5, 59.9, 1, "98% Co 3s", "DFT's"], [108.2, 60.3, 1, "98% Co 3s", "DFT's"], [283.5, 435.4, 4, "99% C 1s", "DFT's"], [526.0, 793.7, 4, "100% O 1s", "DFT's"]], "BEB_cross_section_Å²": {"10 eV": 0.219, "12 eV": 0.722, "15 eV": 1.47, "20 eV": 3.05, "30 eV": 6.0, "50 eV": 8.86, "70 eV": 9.91, "100 eV": 10.3, "200 eV": 9.17, "500 eV": 6.03, "1000 eV": 3.85}, "its_peak": {"eV": 100, "Å²": 10.3}, "BEB_rate_coefficient_for_Maxwellian_electrons_m³_per_s": {"kT = 2 eV": 3.4e-16, "kT = 3 eV": 2.2e-15, "kT = 5 eV": 1.2e-14, "kT = 10 eV": 6.3e-14}, "agreement": "Its first level, at 8.52 eV, is 1% above ωB97M-V's vertical ionisation energy. Its peak is 22% above that on Hartree–Fock's levels, and its rate at kT = 3 eV is 10% above theirs."}, "in_ωB97M-V": {"dipole_moment_D": 2.5, "mean_polarisability_Å³": 9.35}, "atoms_in_ωB97X-D3(BJ)_Å": "Co 0.000 0.000 0.000; H 0.640 -0.368 -1.404; C -0.034 1.897 -0.052; O 0.009 3.014 -0.223; C -0.740 -0.399 1.681; O -1.185 -0.633 2.695", "notes_on_the_results": {"doubts": ["In ωB97M-V, CoH(CO)2⁺ at the neutral's structure is a mixture of spins (⟨S²⟩ is 1.15, against 0.75 for a pure doublet), and no energy is corrected for that."]}, "run_times": ["ωB97X-D3(BJ) relaxations of a neutral species, with its vibrations, and its single points in four functionals and with spin–orbit coupling, and its ions at that structure, its Hartree–Fock orbitals and its dipole in small fields, in PySCF (6 atoms): 1,749 s on 4 vCPUs (AMD EPYC).", "ωB97X-D3(BJ) single points of a neutral and its cation, with the neutral's Hartree–Fock orbitals and G0W0 levels, in PySCF (6 atoms): 96 s on 4 vCPUs (AMD EPYC)."]}